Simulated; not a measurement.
{"formula": "PbIn2NpBr8", "space_group": "P2/m", "property": "Mössbauer parameters", "of": {"nucleus": "237Np"}, "method": {"name": "r²SCAN", "program": "dft", "known_error": "In our tests its isomer shifts missed 6 measured ones by 6 mm/s on average, of a range of 92."}, "notes": ["The parameters are for atoms at rest. They are calculated with harder PAW data than usual. Velocities are for the γ ray of 59.54 keV. They are calculated without the U, on the structure and in the magnetic order that r²SCAN+U gave. The coupling is eQVzz, for the ground level's tabulated quadrupole moment Q of +3886 mb (Stone, IAEA, INDC(NDS)-0833, 2021).", "The isomer shift is against NpAl₂, from the density at the nucleus by a straight line that is fitted to the measured shifts of 6 sites. So few sites, of which only one is in a metal, make the known error itself unsure. The one of Np(VI) was missed by 16 mm/s when it was left out of the fit. We haven't compared this nucleus's calculated couplings with measured ones.", "Spin–orbit coupling is left out, which can move the gradients at and beside Pb, In and Np. In our tests it moved some heavy elements' by next to nothing, and Bi's in Bi₂Se₃ by over half.", "The gradients are those of the magnetic state, whose order, uneven filling of the orbitals or slight distortion can give a site a gradient or an asymmetry that the structure's symmetry forbids.", "The remaining notes are on the crystal's structure and ground state.", "The ground state's moments on neptunium are the spins alone, without the orbital moments that spin–orbit coupling brings. The real moments on neptunium, and their order, may be quite different, or they may vanish.", "Without spin–orbit coupling, the gap in r²SCAN+U of a compound of Pb, Bi or Po can be far wider than the real one, as it is in PbTe and Bi₂Te₃.", "r²SCAN+U can choose the wrong magnetic order, or give one to a crystal that really has none."], "caution": "The crystal's structure or ground state is in some doubt; see the notes after the results.", "values": {"sites": {"Np": {"isomer_shift_mm_per_s": 1, "quadrupole_coupling_mm_per_s": null}}}, "structure": {"cell": {"a": 7.125, "b": 8.849, "c": 7.436, "beta": 91.94}, "sites": [["Pb", "1a", 0, 0, 0], ["In", "2l", 0.5, 0.2467, 0.5], ["Np", "1b", 0, 0.5, 0], ["Br", "2m", 0.2508, 0, 0.3343], ["Br", "2n", 0.1972, 0.5, 0.3194], ["Br", "4o", 0.2334, 0.2695, 0.8706]], "relaxed_in": "r²SCAN+U (U = 1 eV on Np)", "starting_structure": "a calculated one from the Alexandria database"}, "ground_state": {"method": "r²SCAN+U", "program": "dft", "energy_above_hull_meV_per_atom": 120, "magnetic_order": "ferromagnetic", "kind_of_order_is_decided_in_this_method": false}, "notes_on_the_results": {"notes": ["At Np the calculation gives a quadrupole coupling eQVzz of −21.78 mm/s, from Vzz = −11.1 towards a neighbouring Br and η = 0.86, with Vzz in 10²¹ V/m².", "No quadrupole coupling is given as a value, since the f shell may be partly filled, and this calculation can't be relied on for which of its orbitals are filled.", "No hyperfine field is given, since at Np it usually comes mostly from the 5f electrons' orbital moment, which needs spin–orbit coupling.", "The remaining notes are on the crystal's structure and ground state.", "The magnetic order is undecided, since the lowest states are too close to rank with confidence.", "The magnetic order is in doubt, since the runs that ranked the orders may have filled the orbitals differently.", "The electrons with a U may settle in several states, and this is the lowest that a search found in this cell."]}, "run_times": {"this_property": ["r²SCAN single point (12 atoms, 24 k-points, spin-polarised): 1.8 min on 4 vCPUs (Intel Xeon).", "r²SCAN single point (12 atoms, 90 k-points, spin-polarised): 70 s on 16 vCPUs (Intel Xeon).", "r²SCAN single point with electric field gradients (12 atoms, 90 k-points, spin-polarised, 800 eV cutoff): 2.5 min on 16 vCPUs (Intel Xeon).", "Together these used 65 vCPU-minutes."]}}